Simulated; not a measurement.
{"formula": "La2MgRuC", "space_group": "P4/mmm", "property": "Mössbauer parameters", "of": {"nucleus": "99Ru"}, "method": {"name": "r²SCAN", "program": "dft", "known_error": "In our tests its isomer shifts missed 11 measured ones by 0.06 mm/s on average, of a range of 1.9."}, "notes": ["The parameters are for atoms at rest. Velocities are for the γ ray of 89.4 keV. The coupling is eQVzz, for the excited level's tabulated quadrupole moment Q of +231 mb (Stone, IAEA, INDC(NDS)-0833, 2021).", "The isomer shift is against Ru metal, from the density at the nucleus by a straight line that is fitted to the measured shifts of 11 sites. Four of those are complex ions, which we calculated in salts of our own choice. We haven't compared this nucleus's calculated couplings with measured ones."], "structure": {"cell": {"a": 5.418, "c": 3.933}, "sites": [["La", "2e", 0, 0.5, 0.5], ["Mg", "1a", 0, 0, 0], ["Ru", "1c", 0.5, 0.5, 0], ["C", "1d", 0.5, 0.5, 0.5]], "relaxed_in": "r²SCAN", "starting_structure": "a calculated one from the Alexandria database"}, "values": {"sites": {"Ru": {"isomer_shift_mm_per_s": -0.04, "quadrupole_coupling_mm_per_s": -1.92, "Vzz_1e21_V_per_m2": -24.8, "asymmetry": 0, "Vzz_axis": "along c (towards a neighbouring C)"}}}, "ground_state": {"method": "r²SCAN", "program": "dft", "energy_above_hull_meV_per_atom": 74, "magnetic_order": "none"}, "notes_on_the_results": {"notes": ["By Löwdin's projections, Ru's d orbitals hold 7.15 electrons, and dxy + dx²−y² − (dxz + dyz)/2 − dz² is +0.58, with z along the axis of Vzz. These counts move charge from anions to cations, so they compare only between sites with like neighbours, and to about 0.03 electron. A positive imbalance makes Vzz more positive, but uneven p orbitals, which aren't counted, often outweigh it."]}, "run_times": {"this_property": ["r²SCAN single point with electric field gradients, 2 runs (5 atoms): 17 s (1,568 k-points) and 27 s (3,388 k-points) on 4 vCPUs (AMD EPYC).", "r²SCAN single point (5 atoms, 784 k-points): 16 s on 4 vCPUs (AMD EPYC).", "Together these used 4.0 vCPU-minutes."]}}